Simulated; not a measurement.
{"formula": "Cs3LiNp3Se8", "space_group": "R-3m", "property": "Bader charges", "method": {"name": "r²SCAN+rVV10, with Bader's analysis of the density", "program": "our DFT code", "known_error": "In our tests on over 100 crystals, our DFT code's and VASP's mean charges of an element differed by 0.01 e in the median, and by about 0.3 e at most, in perchlorates, where our DFT code's match a calculation with all the electrons."}, "notes": ["Sites are numbered by element in the order of the structure's list, and are given only where an element's atoms differ by 0.05 e or more.", "A Bader charge is not an oxidation state: in a salt it's usually smaller, and in an alloy it also counts how the atoms share the space.", "Our own script averages the atoms' charges, and gives any maximum of the density on a bond between two like atoms of a non-metal or metalloid to those atoms.", "The values leave out spin–orbit coupling.", "The remaining notes are on the crystal's structure and ground state.", "A partly filled 5f shell has several states in r²SCAN, and a calculation can end in one that is up to 0.1 eV per atom above the lowest, with another gap and another ranking of the magnetic orders.", "The ground state's moments on neptunium are the spins alone, without the orbital moments that spin–orbit coupling brings. The real moments on neptunium, and their order, may be quite different, or they may vanish.", "r²SCAN puts the filled 5f levels of neptunium too high and the empty ones too low, so the real gap may be much wider than r²SCAN's.", "r²SCAN+rVV10 can choose the wrong magnetic order, or give one to a crystal that really has none."], "structure": {"cell": {"a": 8.368, "c": 25.001}, "sites": [["Cs", "9d", 0.5, 0, 0.5], ["Li", "3a", 0, 0, 0], ["Np", "9e", 0.5, 0, 0], ["Se", "6c", 0, 0, 0.27], ["Se", "18h", 0.1606, 0.8394, 0.6066]], "relaxed_in": "r²SCAN+rVV10", "starting_structure": "a calculated one from the Alexandria database"}, "values": {"mean_charges_e": {"Cs": 0.8, "Li": 0.91, "Np": 1.91, "Se": -1.13}, "charges_of_unlike_sites_e": {"Se1": -1.16, "Se2": -1.12}, "mean_basin_volumes_Å3": {"Cs": 38.4, "Li": 4.3, "Np": 20.5, "Se": 38.4}}, "ground_state": {"method": "r²SCAN+rVV10", "program": "our DFT code", "energy_above_hull_meV_per_atom": 60, "magnetic_order": "antiferromagnetic"}, "notes_on_the_results": {"notes": ["The basins leave out 3% of the cell, where the density is under 0.001 electrons per bohr³."]}, "run_times": {"this_property": ["Our DFT code, r²SCAN+rVV10 single point with Bader charges (30 atoms, 48 k-points, spin-polarised): 29 min on 16 vCPUs (Intel Xeon)."]}}